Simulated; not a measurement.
{"formula": "Cu2CdSiSe4", "space_group": "Pmn2_1", "property": "effective masses", "method": {"name": "r²SCAN without spin–orbit coupling or phonons, as the bare bands' conductivity masses, averaged over each edge's carriers at 300 K", "program": "The DFT code and BoltzTraP2 26.3.1"}, "notes": ["A carrier's mass is the harmonic mean over directions.", "The distance to the next band is the least at one k-point, among the states within 0.1 eV of the edge.", "The remaining notes are on the crystal's structure and ground state.", "r²SCAN puts Cu's and Ag's filled d levels too high, so such a compound's gap is typically 0.6 to 1.1 eV too narrow, and can close."], "caution": "Some of these results are doubtful; see the notes after them.", "structure": {"cell": {"a": 8.015, "b": 6.81, "c": 6.569}, "sites": [["Cu", "4b", 0.2522, 0.1757, 0], ["Cd", "2a", 0, 0.6513, 0.0053], ["Si", "2a", 0, 0.3217, 0.5074], ["Se", "2a", 0, 0.2924, 0.1577], ["Se", "2a", 0, 0.6473, 0.6004], ["Se", "4b", 0.2277, 0.1571, 0.635]], "relaxed_in": "r²SCAN", "starting_structure": "a calculated one from the Materials Project"}, "values": {"electron_mass_mₑ": 0.13, "electron_masses_by_direction_mₑ": {"along c": 0.12, "along a": 0.13, "along b": 0.14}, "electron_density_of_states_mass_mₑ": 0.12, "effective_density_of_conduction_states_at_300_K_per_cm3": 1.1e+18, "conduction_bottom_at": "Γ", "distance_to_the_next_conduction_band_eV": 0.7, "hole_mass_mₑ": 0.83, "hole_masses_by_direction_mₑ": {"along a": 0.4, "along c": 1.8, "along b": 1.9}, "hole_density_of_states_mass_mₑ": 1.1, "effective_density_of_valence_states_at_300_K_per_cm3": 2.7e+19, "valence_top_at": "Γ", "distance_to_the_next_valence_band_eV": 0.04}, "ground_state": {"method": "r²SCAN", "program": "dft", "energy_above_hull_meV_per_atom": 0, "magnetic_order": "none"}, "notes_on_the_results": {"notes": ["The gap of these bands, 0.80 eV, is well under HSE06's with spin–orbit coupling, 1.55, so a light band's mass is probably too light."], "on_the_method": {"known_error": "These bands' gap is far from HSE06's, which our tests don't cover, and a light band's mass can then be off by a factor of two or more."}}, "run_times": {"this_property": ["r²SCAN single point with band energies, 6 runs (16 atoms, 72 k-points): from 18 s (bands at 36 k-points) to 3.2 min (bands at 320 k-points) on 16 vCPUs (AMD EPYC), summing to 8.2 min.", "BoltzTraP2, band interpolation and Boltzmann transport (16 atoms, 5 bands, 458 irreducible k-points): 9 s on 4 vCPUs (AMD EPYC).", "Together these used 2.2 vCPU-hours."]}}